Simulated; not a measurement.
{"formula": "Ta5Mo4Pd", "space_group": "P4/mmm", "property": "orbital make-up of the electronic states", "method": {"name": "r²SCAN, with Löwdin's projections of the states", "program": "our DFT code", "known_error": "In our tests on 61 crystals, our DFT code and VASP agreed within 0.05 eV on a centre and 1 point on a share nine times in ten, but another choice of orbitals often changes a share by 10 to 60% of itself, and typically moves a centre by 0.1 eV, or by 0.3 for an early metal's d and 0.7 for a metal's p."}, "notes": ["Our DFT code projects the states on free atoms' orbitals, made orthogonal by Löwdin's method, and our own script averages over energy, so counts and shares are approximate.", "A shell's centre is the mean energy of the middle 80% of its filled states, over all its element's atoms, and its marks are the means around their 10% and 90% points. Its count includes its share of the bonds, so a formally empty shell has one too.", "Energies are from the Fermi level, and states are counted down to −12 eV, or −17 for Ta 5d and Mo 4d. A shell may have gaps between its marks, so its centre is a mean and needn't be a level. Weight in a distant band can pull a mark far out, and the centre too.", "Densities of states are of both spins, and are converged to about 5%, except beside narrow peaks and in dips. Those at the Fermi level are averaged over about 0.1 eV, so beside a steep edge they take in its tail.", "The rest of the states lies in shells that aren't named, such as most elements' outer s, or in no orbital, as between the atoms. Most metals' empty p shells aren't projected on, so their neighbours' counts and shares take in part of that weight.", "These states are calculated without spin–orbit coupling, which would split Ta 5d."], "values": {"filled_shells": {"Ta 5d": {"electrons_per_atom": 3.8, "centre_eV": -2.37, "lower_mark_eV": -4.6, "upper_mark_eV": -0.7}, "Mo 4d": {"electrons_per_atom": 5.4, "centre_eV": -2.17, "lower_mark_eV": -4.2, "upper_mark_eV": -0.6}, "Pd 4d": {"electrons_per_atom": 9.1, "centre_eV": -4.24, "lower_mark_eV": -5.4, "upper_mark_eV": -2.1}}, "states_at_the_fermi_level_per_eV_per_atom": 0.64, "mean_states_per_eV_per_atom_in_ranges_from_the_fermi_level": {"−1.5 to 0 eV": 1.03, "−0.3 to 0 eV": 0.59, "0 to 0.3 eV": 0.86, "0 to 1.5 eV": 0.53}, "shares_at_the_fermi_level_percent": {"Ta 5d": 43, "Mo 4d": 35, "Pd 4d": 6, "the rest": 16}, "states_at_the_fermi_level_per_eV_per_atom_of_its_element": {"Ta 5d": 0.55, "Mo 4d": 0.55, "Pd 4d": 0.39}}, "structure": {"cell": {"a": 3.237, "c": 15.904}, "sites": [["Ta", "1a", 0, 0, 0], ["Ta", "2g", 0, 0, 0.2009], ["Ta", "2g", 0, 0, 0.3961], ["Mo", "2h", 0.5, 0.5, 0.1006], ["Mo", "2h", 0.5, 0.5, 0.3037], ["Pd", "1d", 0.5, 0.5, 0.5]], "relaxed_in": "r²SCAN", "starting_structure": "a calculated one from the Alexandria database"}, "ground_state": {"method": "r²SCAN", "program": "our DFT code", "energy_above_hull_meV_per_atom": 35, "magnetic_order": "none"}, "notes_on_the_results": {"notes": ["Within 1.5 eV of the Fermi level the density of states, per eV and atom and averaged over about 0.1 eV, is highest (1.41) at −0.90 eV. It stays above half of that from −2.83 to −0.33 eV, which reaches beyond those 1.5 eV. Within 1.5 eV of the Fermi level it is lowest (0.33) at +0.90 eV."]}, "run_times": {"this_property": ["Our DFT code, r²SCAN single point with density of states (10 atoms, 363 k-points, 2,000-point k-mesh for the density of states): 20 s on 16 vCPUs (AMD EPYC)."]}}